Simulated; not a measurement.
{"formula": "Li2PaPuCl8", "space_group": "P-1", "property": "electric field gradients and quadrupole couplings", "method": {"name": "r²SCAN+U (U = 1 eV on Pu)", "program": "dft", "known_error": "In our tests on 74 crystals, none a known magnet or with a U, 83 quadrupole couplings lay typically 10% from the measured ones, but small ones can be far off, and in four salts with nearly degenerate d orbitals Fe's Mössbauer splittings were mostly 1.6 to 3 times too large."}, "notes": ["The gradients are for atoms at rest. Vzz is the tensor's principal value of largest size. A coupling is the size of eQVzz/h, for the isotope's tabulated quadrupole moment Q (Stone, IAEA, INDC(NDS)-0833, 2021). A site's number counts its element's sites in the structure's order.", "Spin–orbit coupling is left out, which can move the gradients at and beside Pa and Pu. In our tests it moved some heavy elements' by next to nothing, and Bi's in Bi₂Se₃ by over half.", "The gradients are those of the magnetic state, whose order, uneven filling of the orbitals or slight distortion can give a site a gradient or an asymmetry that the structure's symmetry forbids. Where it makes a site's atoms differ, the largest is given. An NQR line leaves out the hyperfine field of that order, which would split it.", "The remaining notes are on the crystal's structure and ground state.", "Few compounds of Pa have been made, so a missing competing phase is likelier than usual.", "A partly filled 5f shell has several states in r²SCAN, and a calculation can end in one that is up to 0.1 eV per atom above the lowest, with another gap and another ranking of the magnetic orders.", "The ground state's moments on protactinium and plutonium are the spins alone, without the orbital moments that spin–orbit coupling brings. The real moments on protactinium and plutonium, and their order, may be quite different, or they may vanish.", "r²SCAN+U can choose the wrong magnetic order, or give one to a crystal that really has none."], "caution": "Some of these results are doubtful; see the notes after them.", "structure": {"cell": {"a": 6.533, "b": 6.686, "c": 8.468, "alpha": 106.87, "beta": 90.03, "gamma": 100.66}, "sites": [["Li", "2i", 0.4546, 0.6353, 0.6775], ["Pa", "1a", 0, 0, 0], ["Pu", "1b", 0, 0, 0.5], ["Cl", "2i", 0.1103, 0.7667, 0.1871], ["Cl", "2i", 0.1197, 0.7562, 0.7026], ["Cl", "2i", 0.3753, 0.2495, 0.0597], ["Cl", "2i", 0.3925, 0.2643, 0.5476]], "relaxed_in": "r²SCAN+U (U = 1 eV on Pu)", "starting_structure": "a calculated one from the Alexandria database"}, "values": {"sites": {"Li": {"Vzz_1e21_V_per_m2": 0.07, "asymmetry": 0.56, "isotope": "7Li", "quadrupole_coupling_size_MHz": 0.065, "highest_NQR_line_MHz": 0.034}, "Pa": {"Vzz_1e21_V_per_m2": null}, "Pu": {"Vzz_1e21_V_per_m2": null}, "Cl1": {"Vzz_1e21_V_per_m2": -3.78, "asymmetry": 0.65, "Vzz_axis": "at 88° to its shortest bond (to Pa)", "isotope": "35Cl", "quadrupole_coupling_size_MHz": 7.46, "highest_NQR_line_MHz": 3.99}, "Cl2": {"Vzz_1e21_V_per_m2": -4.29, "asymmetry": 0.42, "Vzz_axis": "at 67° to its shortest bond (to Li)", "isotope": "35Cl", "quadrupole_coupling_size_MHz": 8.47, "highest_NQR_line_MHz": 4.36}, "Cl3": {"Vzz_1e21_V_per_m2": 3.73, "asymmetry": 0.64, "Vzz_axis": "at 35° to its shortest bond (to Li)", "isotope": "35Cl", "quadrupole_coupling_size_MHz": 7.37, "highest_NQR_line_MHz": 3.92}, "Cl4": {"Vzz_1e21_V_per_m2": 3.34, "asymmetry": 0.63, "Vzz_axis": "at 49° to its shortest bond (to Li)", "isotope": "35Cl", "quadrupole_coupling_size_MHz": 6.59, "highest_NQR_line_MHz": 3.51}}}, "ground_state": {"method": "r²SCAN+U", "program": "dft", "energy_above_hull_meV_per_atom": 48, "magnetic_order": "ferromagnetic", "kind_of_order_is_decided_in_this_method": false}, "notes_on_the_results": {"notes": ["In 10²¹ V/m², Vzz comes out as +18.4 (asymmetry 0.05) at Pa and −13.5 (asymmetry 0.74) at Pu. That isn't given as a value, since the f shell may be partly filled, and this calculation can't be relied on for which of its orbitals are filled.", "By Löwdin's projections, Cl1's p orbital along the axis of Vzz holds 1.83 electrons, and the two across it 1.76 each on average; Cl2's p orbital along the axis of Vzz holds 1.86 electrons, and the two across it 1.79 each on average; Cl3's p orbital along the axis of Vzz holds 1.77 electrons, and the two across it 1.85 each on average. These counts move charge from anions to cations, so they compare only between sites with like neighbours, and to about 0.03 electron. In our tests an imbalance of under 0.2 electron followed the gradient poorly.", "At Li, a coarser mesh of k-points may change the gradient by up to a quarter, or by 0.04 × 10²¹ V/m² where it is small.", "The remaining notes are on the crystal's structure and ground state.", "The magnetic order is undecided, since the lowest states are too close to rank with confidence.", "The electrons with a U may settle in several states, and this is the lowest that a search found in this cell.", "The ground state's Fermi level lies about 0.2 eV above a gap of about 0.4 eV, with 1 electron between them for every 12 atoms. r²SCAN puts the filled 5f levels of protactinium too high and the empty ones too low, which can close a gap, and then makes its magnetic order unreliable. Such salts are usually insulators, so the real crystal may well have a gap.", "Spin–orbit coupling takes the ground state's density of states at the Fermi level from 0.26 to 0.34 per eV per atom."]}, "run_times": {"this_property": ["r²SCAN+U single point with electric field gradients, 2 runs (12 atoms, spin-polarised): 4.9 min (280 k-points) and 12 min (600 k-points) on 16 vCPUs (Intel Xeon).", "r²SCAN+U single point (12 atoms, 336 k-points, spin-polarised): 7.1 min on 16 vCPUs (Intel Xeon).", "Together these used 6.3 vCPU-hours."]}}